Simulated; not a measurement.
{"what": "Modifying a surface, as before an etch: added HF, on bare bixbyite Y₂O₃(111)", "coverage": "18 HF molecules in the cell, which is 9.3 per nm², or 18 for each (1×1) cell of the unreconstructed face", "series": "The coverage changes, through 1, 3, 6, 9, 12 and 18 in the cell.", "method": "Plane-wave PAW DFT in our DFT code, with a smooth cutoff centred on 570 eV, a Γ-centred 2×2 mesh, a dipole correction, and Gaussian smearing of 0.02 eV, extrapolated to zero. Slabs and gases were relaxed in r²SCAN+rVV10. RPBE, rev-vdW-DF2 and HSE06 are single points on the r²SCAN+rVV10 structures and lattice, and of those only rev-vdW-DF2 has dispersion. The cell keeps the untreated lattice, so a modified layer can be strained. Energies have no zero-point, thermal or spin–orbit terms, and none is a barrier. Each slab's energy had a search for lower electronic states, spin-polarised ones included (a lighter one in HSE06). Each gas is the lowest of a few shapes, in each functional's own lowest spin, which needn't be the measured ground state.", "starting_surface": "Y₄₈O₇₂, over 194.0 Å². The slab was cut from the bulk crystal, with 3 trilayers, of which the lowest is held. Its back is bare and relaxed.", "search": "Basin hopping with short anneals, on the learned potentials PET-MAD-XS and PET-MAD-S (1.6), which have no spin, tried 13,044 structures, with the added atoms on the surface, in its bonds and beneath it. From the lowest, 200 more were tried on another learned potential. The lowest structures with other added elements were also tried here, first on a learned potential. The surface's own atoms could move, but none was added or lost. A structure didn't count if a molecule had come off (but for a hydride that hydrogen bonds hold), if two like added atoms had bonded, if one lay among the held atoms, or if it stood over 6 Å above the starting top. DFT calculated 20 of them and relaxed 16, with PET-MAD-S choosing the optimiser's steps. The lowest in this cell needn't be the real surface's form, nor one that it can reach.", "known_errors": "This surface's values haven't been checked against measurements. On elemental metals, r²SCAN+rVV10 overbound 14 measured adatoms by a mean 12% of their bonds (0.41 eV), and RPBE erred by 5%. Against nine measured enthalpies of reactions among main-group gases, the bare electronic energies were off by a mean 2% (0.16 eV) in r²SCAN+rVV10, 8% in RPBE, 5% in rev-vdW-DF2 and 2% in HSE06. Against four of tungsten's fluorides, which also lack spin–orbit coupling, r²SCAN+rVV10 overbound by a mean 7% (0.9 eV). Removal energies haven't been checked against measurements, and aren't etch rates. They can jump by several eV between coverages, with how well the hole heals. Of about 1,600 whose remaining atoms another calculation also reached, a fifth were over 10% lower with the rest in its lowest known form. RPBE's removal energies can be far below the others'. In one test each on Si, TiN and HfO₂, relaxing the slabs in RPBE at its own volume raised them by 1, 5 and 19% (up to 0.65 eV), which closed under a fifth of that difference. A second search, twice as hard and from another seed, ended over 0.05 eV a cell above or below the first in 3 of 78 plain overlayers, and in 33 of 76 rebuilt layers. Those 33 differed by a median 3% of the mean reaction energy (0.04 eV), and four by over 10%. On the same structures and one k-point, VASP differed from our DFT code by a mean 0.7% in both 173 reaction energies (0.01 eV) and 100 removal energies (0.03 eV). Lower structures can still have been missed. A rebuilt layer's shift of levels depends on the structure that its search ended in, which all the methods share. In 76 such layers a second search moved it by a mean 22% (0.24 eV) in r²SCAN+rVV10, and by up to 2 eV, with a change of sign. It moved 78 plain overlayers' shifts by a mean 4%, and seven of those by 0.05 to 0.5 eV.", "lowest_structure_in_r²SCAN+rVV10": "Back bonds broken in the cell: 13. Added atoms that lie beneath a neighbour, other than H on N, O or a halogen: 6. Still whole: 0 of the 18 HF. Formed, and still on the surface: 4 H₂O (3 bonded to an atom of the surface).", "reaction_energies_eV (negative is downhill)": [{"reaction": "HF(g) → HF(surface, split or whole)", "mean_from_the_starting_surface": {"r²SCAN+rVV10": -2.11, "RPBE": -1.44, "rev-vdW-DF2": -1.87, "HSE06": -1.82}, "methods_on_its_sign": "they agree", "mean_from_12_to_18_in_the_cell": {"r²SCAN+rVV10": -1.5, "RPBE": -0.94, "rev-vdW-DF2": -1.31, "HSE06": -1.25}}], "taking_off_an_atom": {"about": "The energy to take one atom of the surface into the gas, alone or with ligands from within 5 Å. PET-MAD-S ranked up to 12 unlike atoms that have enough within that reach, mostly with only their own and the nearest others, and DFT relaxed what the easiest of those left behind. That had no further search, so each value is an upper bound on its reaction's energy in this cell. A lone atom was taken from a modified site. Bonds and moves are net changes, since a like atom can drop into the hole. Only these products were tried.", "from_this_surface": [{"leaves_as": "YF₃(g)", "its_unpaired_electrons_in_r²SCAN+rVV10": 0, "energy_eV": {"r²SCAN+rVV10": 5.51, "RPBE": 2.34, "rev-vdW-DF2": 4.67, "HSE06": 4.1}, "methods_on_the_sign": "they agree", "bonds_cut": {"Y–O": 5, "Y–F": 5}, "net_bonds_gained_by_the_rest": {"Y–O": 3}, "its_ligands": "It had 2 of its 3 ligands, and took 1 from other atoms.", "atoms_tried": 12, "largest_move_of_the_rest_Å": 2.17}, {"leaves_as": "H₂O(g)", "its_unpaired_electrons_in_r²SCAN+rVV10": 0, "energy_eV": {"r²SCAN+rVV10": 0.84, "RPBE": 0.57, "rev-vdW-DF2": 0.8, "HSE06": 0.73}, "methods_on_the_sign": "they agree", "its_ligands": "It had 2 of its 2 ligands already.", "atoms_tried": 12, "largest_move_of_the_rest_Å": 0.78}]}, "the_modified_layer": {"about": "All in r²SCAN+rVV10, as means over each group. For the surface's own atoms, two numbers are the values before and after the modification. Bonds are judged by distance. A back bond joins two of the starting surface's atoms, other than H and terminal groups, and counts as broken once it's 25% longer or another atom has gone into it. ICOHP (more negative for a stronger covalent bond, and not a bond energy) and the bond order ICOBI come from our DFT code's own, still provisional projection, and compare only between bonds of the same elements. Bader's charges are left out where their basins are in doubt. Löwdin's depend on the projection, and show only trends. An H on an anion can lie near enough to Y to count as bonded to it, here and in the removals, which is only a contact.", "added_atoms": [{"atoms": "7 F, bonded to 3 Y", "height_over_those_Å": 0.79, "Bader_charge_e": -0.84, "Löwdin_charge_e": -0.5, "F–Y": {"length_Å": 2.37, "range_Å": [2.25, 2.67], "ICOHP_eV": -2.52, "ICOBI": 0.26}}, {"atoms": "3 F, bonded to 4 Y, with at least one of those over 0.6 Å above it", "height_over_those_Å": 0.13, "Bader_charge_e": -0.84, "Löwdin_charge_e": -0.44, "F–Y": {"length_Å": 2.369, "range_Å": [2.22, 2.67], "ICOHP_eV": -2.25, "ICOBI": 0.22}}, {"atoms": "3 F, bonded to 3 Y, with at least one of those over 0.6 Å above it", "height_over_those_Å": -0.39, "Bader_charge_e": -0.83, "Löwdin_charge_e": -0.47, "F–Y": {"length_Å": 2.35, "range_Å": [2.21, 2.65], "ICOHP_eV": -2.57, "ICOBI": 0.26}}, {"atoms": "3 F, bonded to 2 Y", "height_over_those_Å": 1.38, "Bader_charge_e": -0.83, "Löwdin_charge_e": -0.54, "F–Y": {"length_Å": 2.294, "range_Å": [2.26, 2.39], "ICOHP_eV": -3.07, "ICOBI": 0.33}}, {"atoms": "2 F, bonded to 1 Y", "height_over_those_Å": 2.14, "Bader_charge_e": -0.82, "Löwdin_charge_e": -0.57, "F–Y": {"length_Å": 2.22, "range_Å": [2.13, 2.31], "ICOHP_eV": -3.72, "ICOBI": 0.41}}, {"atoms": "18 H, bonded to 1 O", "height_over_those_Å": 0.47, "Bader_charge_e": 0.61, "Löwdin_charge_e": 0.4, "H–O": {"length_Å": 0.973, "ICOHP_eV": -9.25, "ICOBI": 0.76}}], "lowest_and_highest_added_atom_over_the_starting_top_Å": [-3.35, 3.61], "mean_distance_to_the_nearest_like_added_atom_Å": {"H": 2.45, "F": 2.9}, "the_surface's_atoms": [{"atoms": "10 O, bonded to 1 H of the added atoms", "rise_Å": 0.25, "Bader_charge_e": [-1.46, -1.37], "change_of_Löwdin_charge_e": 0.01, "back_bonds_an_atom": {"before": 3.2, "kept": 2.9, "broken": 0.3}, "kept_back_bonds": {"to": "Y", "length_Å": [2.227, 2.387], "ICOHP_eV": [-4.2, -2.8], "ICOBI": [0.577, 0.341]}}, {"atoms": "4 lifted O, bonded to 2 H of the added atoms", "rise_Å": 2.48, "Bader_charge_e": [-1.46, -1.24], "change_of_Löwdin_charge_e": 0.09, "back_bonds_an_atom": {"before": 3.0, "kept": 0.8, "broken": 2.2}, "kept_back_bonds": {"to": "Y", "length_Å": [2.209, 2.442], "ICOHP_eV": [-4.44, -2.51], "ICOBI": [0.607, 0.291]}}, {"atoms": "7 Y, bonded to 1 F of the added atoms", "rise_Å": -0.05, "Bader_charge_e": [2.2, 2.25], "change_of_Löwdin_charge_e": 0.05, "back_bonds_an_atom": {"before": 6.0, "kept": 6.0}, "kept_back_bonds": {"to": "O", "length_Å": [2.287, 2.317], "ICOHP_eV": [-3.55, -3.29], "ICOBI": [0.464, 0.421]}}, {"atoms": "7 Y, bonded to 2 F of the added atoms", "rise_Å": 0.06, "Bader_charge_e": [2.19, 2.27], "change_of_Löwdin_charge_e": 0.09, "back_bonds_an_atom": {"before": 5.3, "kept": 5.0, "broken": 0.3}, "kept_back_bonds": {"to": "O", "length_Å": [2.256, 2.314], "ICOHP_eV": [-3.84, -3.33], "ICOBI": [0.524, 0.431]}}, {"atoms": "4 Y, bonded to 3 F of the added atoms", "rise_Å": 0.15, "Bader_charge_e": [2.19, 2.28], "change_of_Löwdin_charge_e": 0.11, "back_bonds_an_atom": {"before": 5.2, "kept": 4.0, "broken": 1.2}, "kept_back_bonds": {"to": "O", "length_Å": [2.271, 2.267], "ICOHP_eV": [-3.69, -3.64], "ICOBI": [0.503, 0.473]}}, {"atoms": "3 Y, bonded to 4 F of the added atoms", "rise_Å": 0.14, "Bader_charge_e": [2.19, 2.31], "change_of_Löwdin_charge_e": 0.14, "back_bonds_an_atom": {"before": 5.0, "kept": 3.7, "broken": 1.3}, "kept_back_bonds": {"to": "O", "length_Å": [2.253, 2.345], "ICOHP_eV": [-3.9, -3.21], "ICOBI": [0.543, 0.426]}}, {"atoms": "1 Y, bonded to 5 F of the added atoms", "rise_Å": 0.91, "Bader_charge_e": [2.19, 2.35], "change_of_Löwdin_charge_e": 0.17, "back_bonds_an_atom": {"before": 5.0, "kept": 3.0, "broken": 2.0}, "kept_back_bonds": {"to": "O", "length_Å": [2.265, 2.347], "ICOHP_eV": [-3.85, -3.04], "ICOBI": [0.515, 0.384]}}], "broken_back_bonds_in_the_cell": 13, "held_by_hydrogen_bonds_alone": {"H₂O": 1}}, "levels_eV": {"about": "The edges are the highest filled and lowest empty levels on the mesh, from the vacuum over the top face. The whole slab's are often states of its untreated back, so the upper half's take only levels with a third or more of their weight above about the starting slab's middle, and can jump by 1 eV or more as a level crosses that share. They are a thin slab's, which may be surface states, and aren't the bulk's ionisation energy or electron affinity.", "edges": {"r²SCAN+rVV10": {"before": {"whole_slab": [-5.7, -2.19], "upper_half": [-5.7, -2.19]}, "after": {"whole_slab": [-5.4, -1.79], "upper_half": [-6.36, -1.23]}}, "HSE06": {"before": {"whole_slab": [-6.37, -1.99], "upper_half": [-6.37, -1.99]}, "after": {"whole_slab": [-6.08, -1.62], "upper_half": [-7.09, -1.21]}}}, "rise_of_the_vacuum_level_over_the_held_atoms'_potential": {"r²SCAN+rVV10": -0.3, "RPBE": -0.22, "rev-vdW-DF2": -0.33, "HSE06": -0.28}}, "other_structures": {"others_that_r²SCAN+rVV10_relaxed_to_within_0.01_to_0.2_eV_a_cell": 7, "some_with_other_sites_or_bonds (which needn't be the next lowest)": [{"r²SCAN+rVV10_energy_above_this_one_eV_a_cell": 0.14, "added_atoms": "18 H bonded to 1 O; 8 F bonded to 4 Y, with at least one of those over 0.6 Å above it; 7 F bonded to 3 Y; 3 F bonded to 1 Y. Broken bonds of the surface's own: 15. New ones: 2."}, {"r²SCAN+rVV10_energy_above_this_one_eV_a_cell": 5.91, "added_atoms": "12 H bonded to 1 O; 6 F bonded to 1 H and 1 Y; 5 H bonded to 1 F; 4 F bonded to 1 Y; 4 F bonded to 3 Y; 2 F bonded to 2 Y; 1 F bonded to 1 H; 1 F bonded to 4 Y; 1 H bonded to 2 F. Broken bonds of the surface's own: 0."}]}, "structure": {"about": "Relaxed in r²SCAN+rVV10, in Cartesian Å, and without its 34 deepest atoms.", "cell": [[14.966, 0.0, 0.0], [-7.483, 12.961, 0.0], [0.0, 0.0, 28.0]], "added": ["H 7.02 8.22 13.64", "H 7.67 7.28 12.59", "H 8.72 9.17 12.55", "H -4.74 9.53 12.40", "H -1.47 12.52 11.77", "H 7.07 4.21 11.68", "H 7.36 2.66 11.55", "F 7.47 6.11 11.50", "F 2.27 2.69 11.35", "H -5.69 12.10 11.19", "H 5.50 0.92 11.18", "H 11.28 2.14 11.13", "H 5.89 11.77 11.11", "H 0.17 2.07 11.10", "H -1.82 5.27 11.07", "F 8.78 1.73 11.05", "H 9.27 5.45 11.04", "F -0.63 11.03 10.98", "H 5.79 5.64 10.97", "H 3.61 1.94 10.80", "F -4.08 8.09 10.62", "F 2.35 11.80 10.46", "F 7.43 8.72 10.17", "F 1.80 5.44 10.16", "F 0.21 8.59 10.05", "F -3.39 10.64 10.02", "F 3.90 8.58 9.97", "F 7.03 1.76 9.11", "F -1.74 12.35 8.96", "F 7.52 4.31 8.82", "F 5.75 7.57 8.57", "F 11.23 4.18 8.52", "H -5.77 10.90 7.70", "H -0.89 12.74 7.50", "F 11.24 0.10 6.91", "F -7.44 12.95 6.69"], "others": ["O 7.86 8.00 13.24", "O -5.61 9.82 12.12", "O 6.27 0.48 11.61", "O 6.69 3.36 11.40", "O -5.77 12.02 10.23", "O -0.13 2.03 10.19", "O 11.44 2.14 10.18", "O 5.80 11.85 10.16", "O 9.58 5.26 10.15", "O 5.37 5.44 10.12", "O 4.25 1.63 10.11", "O -1.81 5.29 10.10", "Y 0.41 12.80 9.90", "Y -5.49 9.61 9.72", "Y 1.81 3.20 9.34", "Y 7.66 6.54 9.23", "Y 9.37 2.98 9.23", "Y 5.49 3.34 9.23", "Y -1.41 9.90 9.19", "Y 3.90 12.95 9.12", "Y -3.68 6.49 9.09", "Y 3.66 6.42 9.02", "Y -0.04 6.47 8.95", "Y 2.10 9.62 8.93", "Y 0.03 0.00 8.92", "Y -1.74 3.18 8.90", "Y -3.93 12.77 8.89", "Y 5.71 9.79 8.83", "O -1.92 7.76 8.64", "O 9.42 0.85 8.55", "O 0.44 10.94 8.53", "O 9.42 7.72 8.48", "O 1.86 7.45 8.45", "O 3.55 4.23 8.41", "O 3.86 10.87 8.37", "O 0.17 4.22 8.31", "O 13.18 1.08 8.23", "O 1.90 1.18 8.23", "O 7.57 10.75 8.16", "O -4.81 10.79 7.93", "O 9.28 3.27 7.05", "O 7.48 6.32 7.04", "O 5.72 3.22 7.04", "O -1.73 9.96 6.88", "O 11.34 6.26 6.85", "O 3.96 6.63 6.83", "O 4.05 0.01 6.74", "O -0.19 6.57 6.71", "O -0.41 12.96 6.68", "O 2.01 9.51 6.66", "O -1.97 3.45 6.66", "O 5.49 9.50 6.63", "Y -2.08 7.76 6.27", "Y 9.20 1.13 6.27", "Y 9.39 7.31 6.21", "Y 0.31 10.84 6.20", "Y 1.89 7.28 6.18", "Y 3.97 4.45 6.17", "Y 7.51 4.28 6.08", "Y 3.73 10.89 6.03", "Y -0.01 4.36 6.00", "Y -3.65 10.80 5.95", "Y 13.12 1.31 5.90", "Y 2.05 0.87 5.88", "Y 11.02 4.17 5.86", "Y 5.87 7.43 5.86", "Y 7.22 10.72 5.82", "Y 5.56 1.39 5.76", "O 0.33 2.21 5.43", "O -5.71 11.60 5.40", "O -4.00 8.69 5.39", "O 2.00 5.12 5.37", "O 5.53 12.10 5.36", "O 1.93 12.09 5.31", "O 7.83 8.58 5.22", "O 3.59 2.45 5.21", "O 10.98 1.97 5.18", "O 9.24 5.40 5.00", "O 7.56 2.23 5.00", "O 5.70 5.26 4.98", "O -0.06 10.62 4.08", "O 1.74 7.69 4.08", "O -1.70 7.60 4.08", "O -0.35 4.38 3.81", "O 3.86 10.46 3.81", "O -3.51 11.07 3.80"]}, "run_times": ["r²SCAN+rVV10 relaxation of the starting surface in our DFT code, with other functionals' single points (120 atoms): 1,367 s on 16 vCPUs (Intel Xeon).", "r²SCAN+rVV10 relaxations of a gas in our DFT code, with other functionals' single points, 3 runs (2 to 4 atoms): 286 to 1,851 s each on 8 vCPUs (AMD EPYC, Intel Xeon).", "relaxations with the treatment undone, on the learned potential PET-MAD-S (1.6): 185 s on 16 vCPUs (Intel Xeon).", "HSE06 single points in our DFT code, from r²SCAN+rVV10's states (120 atoms): 60 s on one H200.", "basin hopping on the learned potentials PET-MAD-XS and PET-MAD-S (1.6), 2 runs (156 atoms): 7,794 to 10,259 s each on 16 vCPUs (AMD EPYC).", "random changes to structures, with no calculation: 12 s on 4 vCPUs (AMD EPYC).", "relaxations with a learned potential, and not DFT, 5 runs (156 atoms): 1 to 38 s each on one shared H100.", "r²SCAN+rVV10 relaxations of a coverage's candidates in our DFT code, with other functionals' single points (156 atoms): 4,908 s on 16 vCPUs (AMD EPYC).", "r²SCAN+rVV10 relaxations of the surfaces that products leave behind, in our DFT code, with other functionals' single points (153 atoms): 3,394 s on 16 vCPUs (AMD EPYC).", "HSE06 single points in our DFT code, from r²SCAN+rVV10's states (156 atoms): 9,824 s on 32 vCPUs (AMD EPYC 9755)."]}